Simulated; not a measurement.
{"formula": "YSb", "space_group": "Fm-3m", "property": "relaxed structure and ground state", "method": {"name": "vdW-DF2", "program": "VASP 6.6.1", "in_general": "The crystal is relaxed with density functional theory in VASP, a plane-wave PAW code, using vdW-DF2, a nonlocal van der Waals functional, with spin. DFT starts from a learned potential's guess (PET-MAD or PET-OMat) where that lies near the starting structure, and from the starting structure too where the guess goes far. A few collinear magnetic orders are tried wherever a moment survives, and the relaxation keeps the starting symmetry unless such an order lowers it. All this is at 0 K, for perfectly ordered crystals, without zero-point energy, spin–orbit coupling or a Hubbard U. VASP gives the energies, forces and stresses, and our own optimiser moves the atoms and the cell, with the stress corrected for the finite cutoff."}, "structure": {"cell": {"a": 6.359}, "sites": [["Y", "4a", 0, 0, 0], ["Sb", "4b", 0.5, 0.5, 0.5]], "relaxed_in": "vdW-DF2", "starting_structure": "a measured one from the Crystallography Open Database", "before_relaxation": {"space_group": "Fm-3m", "cell": {"a": 6.164}, "sites": [["Y", "4a", 0, 0, 0], ["Sb", "4b", 0.5, 0.5, 0.5]]}}, "values": {"volume_Å3_per_atom": 32.15, "density_g_per_cm3": 5.44, "formation_energy_eV_per_atom": -1.149, "band_gap_eV": 0.0, "magnetic_order": "none"}, "measured": ["Measured at an unlisted temperature: a = 6.164 Å (Schmidt and McMasters, Journal of the Less-Common Metals 21, 415, 1970; COD 1539216). The relaxed volume is 9.8% larger."], "notes_on_the_results": {"notes": ["Relaxed YSb: space group Fm-3m, 2 atoms in the primitive cell, 32.15 Å³ per atom, 5.44 g/cm³", "Neighbours: Y has 6 Sb at 3.18 Å [octahedron]. Sb has 6 Y at 3.18 Å [octahedron].", "Formation energy: −1.149 eV per atom, from hcp Y (space group P6_3/mmc) and rhombohedral Sb (space group R-3m).", "Magnetism: no moments. No lower state came from starting with parallel spins.", "Band gap (vdW-DF2): none, as the valence and conduction bands overlap, by at least 0.66 eV. The density of states at the Fermi level, averaged over about 0.1 eV, is 0.12 per eV per atom."]}, "run_times": {"this_calculation": ["VASP, vdW-DF2 single point, 3 runs (2 atoms, light settings): from 15 s (9×9×9 k-mesh) to 34 s (9×9×9 k-mesh, spin-polarised) on 16 vCPUs, summing to 70 s.", "The learned potential PET-OMat, finite-difference Hessian to precondition DFT's relaxation, 2 runs (2 atoms): 7 to 10 s each on 4 vCPUs (AMD EPYC).", "VASP, vdW-DF2 relaxation, 2 runs (2 atoms, 3 steps): 55 s (9×9×9 k-mesh) and 1.7 min (12×12×12 k-mesh) on 16 vCPUs.", "VASP, vdW-DF2 single point with band energies (2 atoms, 9×9×9 k-mesh, bands at 259 k-points): 66 s on 16 vCPUs (AMD EPYC).", "Together these used 79 vCPU-minutes."]}}